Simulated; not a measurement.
{"formula": "VO", "space_group": "Fm-3m", "property": "magnetic order and moments", "units": {"net spin moment": "μB per formula unit", "spin moment of V": "μB"}, "notes": ["An atom's calculated moment is the spin within a sphere whose radius is about 0.4 of its shortest bond. That isn't what is measured: in an ionic crystal it leaves out part of the ion's spin, a tenth in one test. So no difference from a measured moment is worked out.", "A ground state's magnetic order is among collinear orders.", "A ground state's net spin moment is of the spins alone.", "A ground state's spin moment of V is of the spin within an atomic sphere.", "A hybrid's magnetic order is among a few collinear orders from r²SCAN's search.", "The starting structure is a calculated one from the Materials Project, with 2 atoms in the primitive cell.", "Real VO has many of both its V and its O sites empty. This is the ideal structure, with none empty.", "The ground states with a U are in r²SCAN+U (U = 1 eV on V) and PBE+U (U = 2.4 eV on V).", "Each ground state has the lowest of a few collinear magnetic orders, which needn't be the real crystal's.", "A method without structure_from relaxed the crystal itself. Its time sums all of its runs on this crystal, with any search of magnetic orders. A method with structure_from starts from that ground state, whose runs its time leaves out, and so does one with relaxed_again_from, which then relaxes the crystal by its own method. Runs on elements and free atoms, which many crystals share, are mostly left out too. Machines differ, so like runs' times can differ severalfold. K-points are counted before symmetry."], "notes_on_several_methods": [{"methods": ["LDA", "AM05", "PBEsol", "optB86b-vdW", "PBE+D3"], "note": "The ground state's runs didn't search the filling of the open d or f shell, so a state of lower energy, perhaps with a gap, may have been missed."}], "calculated": {"the local density approximation": [{"method": "LDA", "program": "our DFT code", "qualified_as": {"net spin moment": "in its own antiferromagnetic order"}, "values": {"magnetic order": "antiferromagnetic", "net spin moment": 0.0, "spin moment of V": 1.23}, "vCPU_hours": 0.16, "longest_run": "Our DFT code, LDA relaxation (4 atoms, 1,134 k-points, spin-polarised, 7 steps): 17 s on 4 vCPUs (Intel Xeon)"}], "GGAs": [{"method": "AM05", "program": "VASP 6.6.1", "qualified_as": {"net spin moment": "in its own antiferromagnetic order"}, "values": {"magnetic order": "antiferromagnetic", "net spin moment": 0.0, "spin moment of V": 1.44}}, {"method": "BLYP", "program": "our DFT code", "qualified_as": {"net spin moment": "in its own antiferromagnetic order"}, "values": {"magnetic order": "antiferromagnetic", "net spin moment": 0.0, "spin moment of V": 1.83}, "vCPU_hours": 0.67, "longest_run": "Our DFT code, BLYP relaxation (8 atoms, 210 k-points, spin-polarised, 10 steps): 2.6 min on 4 vCPUs (Intel Xeon)"}, {"method": "PBE", "program": "VASP 6.6.1", "qualified_as": {"magnetic order": "its energy against the other sort of order wasn't established", "net spin moment": "in its own antiferromagnetic order"}, "values": {"magnetic order": "antiferromagnetic", "net spin moment": 0.0, "spin moment of V": 1.72}}, {"method": "PBE", "program": "our DFT code", "qualified_as": {"magnetic order": "its energy against the other sort of order wasn't established", "net spin moment": "in its own antiferromagnetic order"}, "values": {"magnetic order": "antiferromagnetic", "net spin moment": 0.0, "spin moment of V": 1.72}, "vCPU_hours": 0.8, "longest_run": "Our DFT code, PBE relaxation (8 atoms, 432 k-points, spin-polarised, 11 steps): 77 s on 4 vCPUs (Intel Xeon)"}, {"method": "PBEsol", "program": "our DFT code", "qualified_as": {"net spin moment": "in its own antiferromagnetic order"}, "values": {"magnetic order": "antiferromagnetic", "net spin moment": 0.0, "spin moment of V": 1.51}, "vCPU_hours": 0.32, "longest_run": "Our DFT code, PBEsol single point (4 atoms, 512 k-points, spin-polarised, light settings): 69 s on 4 vCPUs (Intel Xeon)"}, {"method": "PBEsol", "program": "VASP 6.6.1", "qualified_as": {"net spin moment": "in its own antiferromagnetic order"}, "values": {"magnetic order": "antiferromagnetic", "net spin moment": 0.0, "spin moment of V": 1.52}}, {"method": "revPBE", "program": "our DFT code", "qualified_as": {"net spin moment": "in its own antiferromagnetic order"}, "values": {"magnetic order": "antiferromagnetic", "net spin moment": 0.0, "spin moment of V": 1.82}, "vCPU_hours": 0.48, "longest_run": "Our DFT code, revPBE relaxation (8 atoms, 210 k-points, spin-polarised, 12 steps): 49 s on 4 vCPUs (Intel Xeon)"}, {"method": "RPBE", "program": "our DFT code", "qualified_as": {"net spin moment": "in its own antiferromagnetic order"}, "values": {"magnetic order": "antiferromagnetic", "net spin moment": 0.0, "spin moment of V": 1.85}, "vCPU_hours": 0.67, "longest_run": "Our DFT code, RPBE relaxation (8 atoms, 210 k-points, spin-polarised, 10 steps): 2.4 min on 4 vCPUs (Intel Xeon)"}], "GGAs with dispersion forces": [{"method": "BEEF-vdW", "program": "VASP 6.6.1", "qualified_as": {"net spin moment": "in its own antiferromagnetic order"}, "values": {"magnetic order": "antiferromagnetic", "net spin moment": 0.0, "spin moment of V": 1.92}}, {"method": "optB86b-vdW", "program": "VASP 6.6.1", "qualified_as": {"net spin moment": "in its own antiferromagnetic order"}, "values": {"magnetic order": "antiferromagnetic", "net spin moment": 0.0, "spin moment of V": 1.07}, "notes_on_the_results": {"notes": ["Its relaxed structure has space group P4/nmm."]}}, {"method": "optB88-vdW", "program": "VASP 6.6.1", "qualified_as": {"magnetic order": "its energy against the other sort of order wasn't established", "net spin moment": "in its own antiferromagnetic order"}, "values": {"magnetic order": "antiferromagnetic", "net spin moment": 0.0, "spin moment of V": 1.72}}, {"method": "PBE+D3", "program": "our DFT code", "qualified_as": {"net spin moment": "in its own antiferromagnetic order"}, "values": {"magnetic order": "antiferromagnetic", "net spin moment": 0.0, "spin moment of V": 1.11}, "vCPU_hours": 0.99, "longest_run": "Our DFT code, PBE+D3 relaxation (8 atoms, 486 k-points, spin-polarised, 11 steps): 2.1 min on 4 vCPUs (Intel Xeon)", "notes_on_the_results": {"notes": ["Its relaxed structure has space group P4/nmm."]}}, {"method": "rev-vdW-DF2", "program": "VASP 6.6.1", "qualified_as": {"net spin moment": "in its own antiferromagnetic order"}, "values": {"magnetic order": "antiferromagnetic", "net spin moment": 0.0, "spin moment of V": 1.73}, "notes_on_the_results": {"notes": ["Its relaxed structure has space group R-3m."]}}, {"method": "revPBE+D3", "program": "our DFT code", "qualified_as": {"magnetic order": "its energy against the other sort of order wasn't established", "net spin moment": "in its own antiferromagnetic order"}, "values": {"magnetic order": "antiferromagnetic", "net spin moment": 0.0, "spin moment of V": 1.67}, "vCPU_hours": 1.7, "longest_run": "Our DFT code, revPBE+D3 relaxation (8 atoms, 486 k-points, spin-polarised, 10 steps): 2.2 min on 4 vCPUs (Intel Xeon)"}, {"method": "rVV10", "program": "VASP 6.6.1", "qualified_as": {"net spin moment": "in its own antiferromagnetic order"}, "values": {"magnetic order": "antiferromagnetic", "net spin moment": 0.0, "spin moment of V": 1.75}}, {"method": "vdW-DF-cx", "program": "VASP 6.6.1", "qualified_as": {"net spin moment": "in its own antiferromagnetic order"}, "values": {"magnetic order": "antiferromagnetic", "net spin moment": 0.0, "spin moment of V": 1.69}, "notes_on_the_results": {"notes": ["Its relaxed structure has space group R-3m."]}}, {"method": "vdW-DF2", "program": "VASP 6.6.1", "qualified_as": {"net spin moment": "in its own antiferromagnetic order"}, "values": {"magnetic order": "antiferromagnetic", "net spin moment": 0.0, "spin moment of V": 1.92}}, {"method": "vdW-DF3-opt2", "program": "VASP 6.6.1", "qualified_as": {"net spin moment": "in its own antiferromagnetic order"}, "values": {"magnetic order": "antiferromagnetic", "net spin moment": 0.0, "spin moment of V": 1.7}, "notes_on_the_results": {"notes": ["Its relaxed structure has space group R-3m."]}}], "meta-GGAs": [{"method": "LAK", "program": "VASP 6.6.1", "qualified_as": {"net spin moment": "in its own antiferromagnetic order"}, "values": {"magnetic order": "antiferromagnetic", "net spin moment": 0.0, "spin moment of V": 2.15}}, {"method": "MS2", "program": "VASP 6.6.1", "qualified_as": {"net spin moment": "in its own antiferromagnetic order"}, "values": {"magnetic order": "antiferromagnetic", "net spin moment": 0.0, "spin moment of V": 1.99}}, {"method": "revTPSS", "program": "VASP 6.6.1", "qualified_as": {"magnetic order": "its energy against the other sort of order wasn't established", "net spin moment": "in its own antiferromagnetic order"}, "values": {"magnetic order": "antiferromagnetic", "net spin moment": 0.0, "spin moment of V": 1.75}}, {"method": "r²SCAN", "program": "our DFT code", "qualified_as": {"net spin moment": "in its own antiferromagnetic order"}, "values": {"magnetic order": "antiferromagnetic", "net spin moment": 0.0, "spin moment of V": 2.05}, "vCPU_hours": 0.58, "longest_run": "Our DFT code, r²SCAN relaxation (2 atoms, 21×21×21 k-mesh, spin-polarised, 5 steps): 44 s on 4 vCPUs (Intel Xeon)"}, {"method": "r²SCAN", "program": "VASP 6.6.1", "qualified_as": {"net spin moment": "in its own antiferromagnetic order"}, "values": {"magnetic order": "antiferromagnetic", "net spin moment": 0.0, "spin moment of V": 2.05}}, {"method": "r²SCAN", "program": "ABINIT 10.8.3", "qualified_as": {"net spin moment": "in its own antiferromagnetic order"}, "values": {"magnetic order": "antiferromagnetic", "net spin moment": 0.0, "spin moment of V": 2.05}}, {"method": "r²SCAN+D3", "program": "our DFT code", "qualified_as": {"net spin moment": "in its own antiferromagnetic order"}, "values": {"magnetic order": "antiferromagnetic", "net spin moment": 0.0, "spin moment of V": 2.02}, "vCPU_hours": 0.85, "longest_run": "Our DFT code, r²SCAN+D3 relaxation (8 atoms, 108 k-points, spin-polarised, 9 steps): 70 s on 4 vCPUs (Intel Xeon)"}, {"method": "r²SCAN+D4", "program": "our DFT code", "qualified_as": {"net spin moment": "in its own antiferromagnetic order"}, "values": {"magnetic order": "antiferromagnetic", "net spin moment": 0.0, "spin moment of V": 2.04}, "vCPU_hours": 0.59, "longest_run": "Our DFT code, r²SCAN+D4 relaxation (8 atoms, 108 k-points, spin-polarised, 9 steps): 67 s on 4 vCPUs (Intel Xeon)"}, {"method": "r²SCAN+rVV10", "program": "our DFT code", "qualified_as": {"net spin moment": "in its own antiferromagnetic order"}, "values": {"magnetic order": "antiferromagnetic", "net spin moment": 0.0, "spin moment of V": 2.03}, "vCPU_hours": 1.4, "longest_run": "Our DFT code, r²SCAN+rVV10 relaxation (8 atoms, 338 k-points, spin-polarised, 2 steps): 68 s on 16 vCPUs (Intel Xeon)"}, {"method": "SCAN", "program": "VASP 6.6.1", "qualified_as": {"net spin moment": "in its own antiferromagnetic order"}, "values": {"magnetic order": "antiferromagnetic", "net spin moment": 0.0, "spin moment of V": 2.07}}], "functionals with a Hubbard U": [{"method": "PBE+U", "program": "our DFT code", "qualified_as": {"net spin moment": "in its own antiferromagnetic order"}, "values": {"magnetic order": "antiferromagnetic", "net spin moment": 0.0, "spin moment of V": 2.19}, "vCPU_hours": 0.45, "longest_run": "Our DFT code, PBE+U relaxation (8 atoms, 120 k-points, spin-polarised, 7 steps): 62 s on 4 vCPUs (Intel Xeon)"}, {"method": "r²SCAN+U", "program": "our DFT code", "qualified_as": {"net spin moment": "in its own antiferromagnetic order"}, "values": {"magnetic order": "antiferromagnetic", "net spin moment": 0.0, "spin moment of V": 2.17}, "vCPU_hours": 0.44, "longest_run": "Our DFT code, r²SCAN+U single point with band energies (8 atoms, 432 k-points, bands at 28 k-points, spin-polarised): 31 s on 4 vCPUs (Intel Xeon)"}, {"method": "PBEsol with its own U and V", "program": "our DFT code", "structure_from": "r²SCAN+U", "calculation": "linear response for U and V", "magnetic_order_of_its_ground_state": "antiferromagnetic", "values": {"spin moment of V": 2.25}, "vCPU_hours": 0.29, "longest_run": "Our DFT code, PBEsol+U+V self-consistent Hubbard parameters by DFPT with ground states and bands (8 atoms, 32 k-points, 8-point q-mesh, spin-polarised): 65 s on 16 vCPUs (AMD EPYC)"}, {"method": "r²SCAN with its own U and V", "program": "our DFT code", "structure_from": "r²SCAN+U", "calculation": "linear response for U and V in r²SCAN", "magnetic_order_of_its_ground_state": "antiferromagnetic", "values": {"spin moment of V": 2.3}, "vCPU_hours": 7.8, "longest_run": "Our DFT code, r²SCAN+U+V self-consistent Hubbard parameters by finite-difference linear response in the cell and a supercell, with ground states and bands (64 atoms, 4 k-points, spin-polarised): 15 min on 32 vCPUs (Intel Xeon)"}], "hybrid functionals": [{"method": "B3LYP", "program": "our DFT code", "qualified_as": {"net spin moment": "in its own antiferromagnetic order"}, "values": {"magnetic order": "antiferromagnetic", "net spin moment": 0.0, "spin moment of V": 2.18}, "vCPU_hours": 2.7, "longest_run": "Our DFT code, B3LYP relaxation (8 atoms, 108 k-points, spin-polarised, 5 steps): 4.5 min on 16 vCPUs (Intel Xeon)"}, {"method": "HSE06", "program": "our DFT code", "qualified_as": {"net spin moment": "in its own antiferromagnetic order"}, "values": {"magnetic order": "antiferromagnetic", "net spin moment": 0.0, "spin moment of V": 2.16}, "vCPU_hours": 2.0, "longest_run": "Our DFT code, HSE06 relaxation (8 atoms, 108 k-points, spin-polarised, 5 steps): 2.1 min on 16 vCPUs (AMD EPYC)"}, {"method": "HSE06+D3", "program": "our DFT code", "qualified_as": {"net spin moment": "in its own antiferromagnetic order"}, "values": {"magnetic order": "antiferromagnetic", "net spin moment": 0.0, "spin moment of V": 2.11}, "vCPU_hours": 4.4, "longest_run": "Our DFT code, HSE06 single point with band energies (8 atoms, 108 k-points, bands at 6 k-points, spin-polarised): 4.7 min on 16 vCPUs (Intel Xeon)"}, {"method": "HSEsol", "program": "our DFT code", "qualified_as": {"net spin moment": "in its own antiferromagnetic order"}, "values": {"magnetic order": "antiferromagnetic", "net spin moment": 0.0, "spin moment of V": 2.1}, "vCPU_hours": 2.0, "longest_run": "Our DFT code, HSEsol relaxation (8 atoms, 108 k-points, spin-polarised, 5 steps): 2.2 min on 16 vCPUs (AMD EPYC)"}, {"method": "PBE0", "program": "our DFT code", "qualified_as": {"net spin moment": "in its own antiferromagnetic order"}, "values": {"magnetic order": "antiferromagnetic", "net spin moment": 0.0, "spin moment of V": 2.16}, "vCPU_hours": 3.0, "longest_run": "Our DFT code, PBE0 relaxation (8 atoms, 108 k-points, spin-polarised, 5 steps): 5.5 min on 16 vCPUs (Intel Xeon)"}, {"method": "r²SCAN0", "program": "our DFT code", "qualified_as": {"net spin moment": "in its own antiferromagnetic order"}, "values": {"magnetic order": "antiferromagnetic", "net spin moment": 0.0, "spin moment of V": 2.23}, "vCPU_hours": 2.0, "longest_run": "Our DFT code, r²SCAN0 relaxation (8 atoms, 108 k-points, spin-polarised, 5 steps): 2.3 min on 16 vCPUs (AMD EPYC)"}, {"method": "r²SCANh", "program": "our DFT code", "qualified_as": {"net spin moment": "in its own antiferromagnetic order"}, "values": {"magnetic order": "antiferromagnetic", "net spin moment": 0.0, "spin moment of V": 2.15}, "vCPU_hours": 3.4, "longest_run": "Our DFT code, r²SCANh relaxation (8 atoms, 108 k-points, spin-polarised, 5 steps): 6.4 min on 16 vCPUs (Intel Xeon)"}]}, "without_a_value": [{"methods": ["r²SCAN-L in VASP"], "why": "Our set-up doesn't run it."}, {"methods": ["OFR2 in VASP"], "why": "Our set-up doesn't run it."}], "notes_on_the_results": {"notes_on_several_methods": [{"methods": ["BLYP", "PBE", "revPBE", "RPBE", "BEEF-vdW", "optB88-vdW", "revPBE+D3", "rVV10", "vdW-DF2", "LAK", "MS2", "revTPSS", "r²SCAN", "r²SCAN+D3", "r²SCAN+D4", "r²SCAN+rVV10", "SCAN", "r²SCAN+U", "PBEsol with its own U and V", "r²SCAN with its own U and V", "B3LYP", "HSE06", "HSE06+D3", "HSEsol", "PBE0", "r²SCANh"], "note": "Its relaxed structure has space group Pmmn."}]}}